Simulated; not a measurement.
{"formula": "Sr3Cu2Sn7", "space_group": "Cmmm", "property": "Bader charges", "method": {"name": "r²SCAN, with Bader's analysis of the density", "program": "our DFT code", "known_error": "In our tests on over 100 crystals, our DFT code's and VASP's mean charges of an element differed by 0.01 e in the median, and by about 0.3 e at most, in perchlorates, where our DFT code's match a calculation with all the electrons."}, "notes": ["Sites are numbered by element in the order of the structure's list, and are given only where an element's atoms differ by 0.05 e or more.", "A Bader charge is not an oxidation state: in a salt it's usually smaller, and in an alloy it also counts how the atoms share the space.", "Our own script averages the atoms' charges, and gives any maximum of the density on a bond between two like atoms of a non-metal or metalloid to those atoms.", "Electrons between the atoms, as in an electride, count as an atom's unless the density has a maximum there.", "The values leave out spin–orbit coupling.", "The remaining notes are on the crystal's structure and ground state.", "r²SCAN puts grey tin, the reference for Sn, about 0.1 eV per atom too far below white tin, the metal (against the real difference in Mehl et al., arXiv:2010.07168). So a metal's formation energy can be about 0.1 eV too high for each Sn atom, as our fit to measured intermetallics also finds, with a wide scatter. That changes its energy above the hull only where elemental Sn is a competing phase."], "structure": {"cell": {"a": 4.675, "b": 28.634, "c": 4.762}, "sites": [["Sr", "2a", 0, 0, 0], ["Sr", "4j", 0, 0.317, 0.5], ["Cu", "4i", 0, 0.1308, 0], ["Sn", "2c", 0.5, 0, 0.5], ["Sn", "4i", 0, 0.2207, 0], ["Sn", "4i", 0, 0.4125, 0], ["Sn", "4j", 0, 0.0868, 0.5]], "relaxed_in": "r²SCAN", "starting_structure": "a calculated one from the Alexandria database"}, "values": {"mean_charges_e": {"Sr": 1.35, "Cu": -0.4, "Sn": -0.47}, "charges_of_unlike_sites_e": {"Sr1": 1.29, "Sr2": 1.38, "Sn1": -0.33, "Sn2": -0.77, "Sn3": -0.36, "Sn4": -0.33}, "mean_basin_volumes_Å3": {"Sr": 20.0, "Cu": 18.5, "Sn": 31.7}}, "ground_state": {"method": "r²SCAN", "program": "our DFT code", "energy_above_hull_meV_per_atom": 46, "magnetic_order": "none"}, "run_times": {"this_property": ["Our DFT code, r²SCAN single point with Bader charges (12 atoms, 432 k-points): 16 s on 16 vCPUs (AMD EPYC)."]}}